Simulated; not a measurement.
{"step": "SiHI2* → SiHI* + I*", "face": "NiSi₂(111)", "about": "Part of a network of reactions for the thermal atomic layer deposition of NiSi2 on itself. The slab was cut from the crystal at rev-vdW-DF2's lattice (a = 5.437 Å), and is 10.9 Å thick, with its lowest 50% of atoms held and Si outermost. In rev-vdW-DF2 it had the lowest surface energy of 18 endings of 9 low-index faces that aren't polar, each in its smallest cell, at chemical potentials midway between those of the film's equilibria with its two neighbouring solids. In rev-vdW-DF2's tests of this slab with Cl, CO and an adatom, a finer k-mesh than the energies' moved an energy of adsorption by up to 0.02 eV (2.5%), a wider cell (where the site was the same) by 0.009 eV (1.1%), and more held layers by 0.01 eV (1.2%), where the percentages are of those energies' mean size.", "method": "Plane-wave PAW DFT in our DFT code. rev-vdW-DF2 made the structures and vibrations, from starts that learned potentials proposed, and r²SCAN+rVV10, optB88-vdW and RPBE are single points on those structures. optB88-vdW is close kin to rev-vdW-DF2, so their agreement shows little, and RPBE has no dispersion, so it binds large fragments too weakly. A star marks what is adsorbed. Each fragment is alone in its cell on a clean face, where a film that grows is crowded and rough. Energies are electronic, with no zero-point energy unless they say so. The slab is Ni36Si72, with its lowest 54 atoms held, in a cell of 1.15 nm² by 27.5 Å, with a dipole correction. Its k-mesh is 2×2 shifted for structures and 3×3 shifted for energies, which are extrapolated from a Gaussian smearing of 0.2 eV. Each energy had a search for lower electronic states. rev-vdW-DF2's also tested for a magnet, and the other methods have spin only where it found one. Wavenumbers are with the slab held still, so by the reduced mass the stretch of a bond to one of its atoms is too low, by up to about half where that atom is much the lighter. Reactants and products are each at their lowest found, and apart, from runs that aren't among those timed here. Atoms count as bonded within 1.22 times the sum of their covalent radii plus 0.1 Å, and hollows of different stacking aren't told apart.", "search": "The learned potential PET-MAD began 18 scans and 40 guesses with the bonds half made, and refined the lowest, which it also tried at 24 other places. Another learned potential climbed from 32 copies of the lowest tops. DFT tried 4 of the lowest paths, and a lower one may exist. Moves between sites and conformers are taken to be faster than the step. One calculator jumped between all these structures, which is the likely cause of any warning on its trajectory's energy.", "known_errors": ["Against 15 barriers of small molecules on Ru, Rh, Ir and NiAl, derived from measurements (three are those of functionals that match molecular beams, one of them RPBE), the mean absolute error was 0.41 eV (46% of the mean size) in rev-vdW-DF2, 0.50 (55%) in r²SCAN+rVV10, 0.35 (39%) in optB88-vdW and 0.16 (18%) in RPBE. On average rev-vdW-DF2 put the 7 from the gas 0.56 eV (77%) too low, the 5 splittings on the surface 0.29 eV (31%) too low and the 3 recombinations 0.28 eV (22%) too high. In rev-vdW-DF2, 29 differences between them of over 0.2 eV (0.87 on average) were 58% off, and 86% had the right sign. So rev-vdW-DF2 missed our pass mark (0.2 eV and 25%, with differences under 50% off and 85% right in sign). RPBE met it. Trends between faces are barely tested. No measured case had a halogen, a precursor or a large ligand, or was on Mo or a silicide.", "A random 162 steps were searched again on PET-MAD alone, about three times as hard and from another seed. In rev-vdW-DF2 its top was over 0.1 eV lower (about 14% of a typical barrier) in 24, and that much higher in 11. Only 10 of the lower ones were converged saddles that lead to the products, and those were at most 0.5 eV lower.", "As a test of the program alone, VASP made r²SCAN+rVV10 single points on the same structures for 1099 steps of smaller fragments without spin. Its barriers differed from our DFT code's by a mean 0.004 eV (0.6% of their mean size), and by at most 0.03."], "outcome": "The top is a saddle that was converged on DFT's forces, with a negative curvature along its mode. DFT relaxations from its two sides gave the structures before and after it. Those could stop at 0.05 eV/Å, so either may be a shelf and no true minimum.", "top_above_the_reactants_eV": {"rev-vdW-DF2": 0.51, "r²SCAN+rVV10": 0.67, "optB88-vdW": 0.59, "RPBE": 0.66, "range": "0.16 eV, 26% of their mean size (0.16 eV without RPBE)"}, "reaction_energy_eV": {"rev-vdW-DF2": -0.09, "r²SCAN+rVV10": -0.13, "optB88-vdW": -0.03, "RPBE": -0.09, "range": "0.10 eV, of values near zero (0.10 eV without RPBE)", "signs": "too near zero to tell"}, "rates": {"about": "By transition-state theory, at kT/h over the highest in free energy of the top and the two sides, with no tunnelling, diffusion or count of equivalent paths. Where two fragments meet, a constant is per site, and is to be multiplied by both coverages. The adsorbate's atoms vibrate harmonically on a rigid slab, with imaginary modes and those under 50 cm⁻¹ raised to that, which understates the entropy of what is loosely bound.", "°C": [200, 300, 400], "forward": {"rev-vdW-DF2_zero_point_change_to_the_top_eV": -0.02, "rev-vdW-DF2_prefactor_over_the_top_at_300_°C_per_s": "2.3e+12", "log10_rate_constant_per_s": {"rev-vdW-DF2": [7.1, 8.0, 8.7], "r²SCAN+rVV10": [5.4, 6.7, 7.5], "optB88-vdW": [6.3, 7.3, 8.1], "RPBE": [5.5, 6.7, 7.6], "range": [1.7, 1.3, 1.2], "range_without_RPBE": [1.7, 1.3, 1.2]}}, "backward": {"rev-vdW-DF2_zero_point_change_to_the_top_eV": 0.0, "rev-vdW-DF2_prefactor_over_the_top_at_300_°C_per_s": "2.2e+12", "log10_rate_constant_per_s": {"rev-vdW-DF2": [5.8, 7.0, 7.8], "r²SCAN+rVV10": [3.8, 5.3, 6.4], "optB88-vdW": [5.8, 6.9, 7.7], "RPBE": [4.4, 5.8, 6.7], "range": [2.0, 1.7, 1.4], "range_without_RPBE": [2.0, 1.7, 1.4]}}}, "in_rev-vdW-DF2": {"apart": {"SiHI2*": "Si to 1 Si", "I*": "I to 1 Si", "SiHI*": "Si to 1 Ni and 2 Si"}, "along_the_path": {"before": {"eV_against_the_top_on_the_structures_mesh": -0.03, "parting_Si2–I4_Å": 2.55, "bonded": "Si to 1 Ni and 2 Si"}, "top": {"eV_against_the_top_on_the_structures_mesh": 0.0, "parting_Si2–I4_Å": 2.64, "bonded": "Si to 1 Ni and 2 Si; I to 1 Si"}, "after": {"eV_against_the_top_on_the_structures_mesh": -0.32, "parting_Si2–I4_Å": 3.69, "bonded": "Si to 1 Ni and 1 Si; I to 1 Si"}}, "at_the_top": {"bonds_to_the_slab_Å": {"Si2–Ni(s)": [2.31], "Si2–Si(s)": [2.58, 2.87], "I4–Si(s)": [3.1]}, "own_bonds_Å": {"I1–Si2": 2.51, "Si2–H3": 1.5, "Si2–I4": 2.64}, "bader_charge_e": -0.07, "bader_charges_e": {"I1": -0.43, "Si2": 1.34, "H3": -0.61, "I4": -0.37}, "work_function_eV": {"clean": 4.74, "with_it": 5.0}, "d_band_centre_of_the_bonded_atoms_when_clean_eV": -2.67, "largest_move_of_a_slab_atom_Å": 0.17, "wavenumbers_cm-1": "24i 26 38 40 61 82 175 246 330 623 663 2080", "structure_Å": "I1 0.00 0.00 3.07; Si2 2.00 -0.67 1.71; H3 3.18 0.07 2.27; I4 2.65 -2.97 2.85; Ni(s) 1.79 -1.05 -0.55; Si(s) 3.74 -2.23 0.05; Si(s) 1.76 1.29 0.05"}}, "run_times": ["a search for a fragment's poses with the learned potential PET-MAD (112 atoms): 665 s on 16 vCPUs (Intel Xeon).", "a search for a step's saddles with the learned potential PET-MAD (112 atoms): 2,098 s on 16 vCPUs (Intel Xeon).", "rev-vdW-DF2 search for a saddle and its ends in our DFT code, with the learned potential PET-MAD choosing the steps, 2 runs (112 atoms): 675 to 956 s each on 16 vCPUs (AMD EPYC, Intel Xeon).", "rev-vdW-DF2 relaxation of a slab in our DFT code (108 atoms): 33 s on 16 vCPUs (AMD EPYC).", "rev-vdW-DF2 single point on a slab in our DFT code, with a search for lower electronic states, 3 runs (108 to 112 atoms): 26 to 444 s each on 16 vCPUs (AMD EPYC).", "r²SCAN+rVV10 single point on a slab in our DFT code, with a search for lower electronic states, 2 runs (108 to 112 atoms): 128 to 167 s each on 16 vCPUs (AMD EPYC).", "optB88-vdW single point on a slab in our DFT code, with a search for lower electronic states, 2 runs (108 to 112 atoms): 47 to 73 s each on 16 vCPUs (AMD EPYC).", "RPBE single point on a slab in our DFT code, with a search for lower electronic states, 2 runs (108 to 112 atoms): 45 to 50 s each on 16 vCPUs (AMD EPYC).", "searches for saddles and their ends with a learned potential, and not DFT (112 atoms): 6 s on one shared H100.", "rev-vdW-DF2 force constants of an adsorbate by finite differences in our DFT code (112 atoms): 1,053 s on 16 vCPUs (Intel Xeon)."]}